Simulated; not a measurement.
{"property": "charge levels of a point defect", "host": "orthorhombic Si₂N₂O", "formula": "Si2N2O", "space_group": "Cmc2_1", "defect": "F on a site of O", "symbol": "F_O", "method": "The defects' values and the gaps are calculated by DFT, and not measured. The main ones are the hybrid HSE06's, with PBE0's and r²SCAN's beside them where those were obtained. The program is the DFT code, a plane-wave PAW code, at 420 eV, with one mean-value k-point in each supercell. In every functional the cell is held at r²SCAN's lattice, and the host's sites and the distances between them are r²SCAN's. At each charge r²SCAN relaxed many starts in the small cell (sites, bonds made or broken, spins and random moves), and the best of those in the main cell. HSE06 then relaxed the best few at the charges that might be stable, with further starts where a carrier might settle on one atom. PBE0, whose gap is wider, relaxed HSE06's lowest states again. Charged cells have Kumagai and Oba's correction (Phys. Rev. B 89, 195205), by our own code, with the static permittivity. Band edges are the perfect crystal's in the same functional, a hybrid's from a coarse mesh plus r²SCAN's change to a fine one, and they aren't shifted to the measured gap. As a check of the size, r²SCAN's lowest structures were relaxed again in the large cell. There is no spin–orbit coupling, dispersion term or vibrational energy. Each run's spin is collinear and fixed. Open shells with no net spin were tried only on dangling bonds in a covalent crystal, or where some moments had turned over by themselves. Holes on separate anions were mostly tried only with parallel spins, so their net spin is undecided.", "known_error": "Against 60 measured levels of pairs, most of them in Si and none a deep one in an oxide, this method's HSE06 missed by 0.09 eV on average and by at most 0.42, so close levels or spins may be in the wrong order, and 14 of the 60 came out metastable or at or beyond a band's edge. Against 18 measured binding energies HSE06 missed by 0.21 eV on average and by at most 0.74, nearly always binding too strongly. Other functionals' values weren't checked against measurements. Levels in wide-gap oxides and nitrides are probably less sure, since they move with the share of exact exchange. The large cell moved about 95% of r²SCAN's levels and bindings by 0.09 eV or less, though it tends to move a layered host's further. Searching 61 defects again, with three times the random moves, found a lower state in HSE06 for 5 of them, by 0.2 to 0.5 eV, and at 7 of 183 stable charges.", "definitions": "Each charge has the lowest sites, shape and spin that were found for it, so a level may join states on unlike sites. Levels are thermodynamic. Stable charges, structures and unlabelled values are HSE06's. A level at or just beyond an edge is of a localised state, and may lie inside the real gap, above all where HSE06's is too narrow. Another functional's values are for the same charges, from its own valence band, and may lie outside its own gap. They're left out where no such state was obtained in it, or its lowest isn't counted. A state isn't counted if a carrier has over 30% of its weight spread on the far half of the atoms, so shallow, hydrogen-like levels are missing, and such a donor or acceptor shows as charged across the gap. Nor is one in which the host breaks down at an extreme charge, by joining its anions with more holes than the parts bring or by further atoms leaving their sites, though most that have a milder charge's shape do count, as do most pairs with v_O at +2. Such states weren't searched in full. A state's energy is its cell's less the perfect cell's, with its electrons exchanged at the valence band's top and no reservoir for its atoms. Its nearest atoms are in Å from its middle. An atom's moment is the spin in its share of the cell, which can be a neighbour's dangling bond's. A small v is a vacancy.", "notes_with_values_in_HSE06_unless_they_name_another_method": ["Some of these results are doubtful; see the notes after them."], "band_gap_eV": {"HSE06": 6.61, "PBE0": 7.36, "r2SCAN": 5.61}, "stable_charges_in_HSE06": [1, -1], "charge_transition_levels": [{"transition": "(+1/-1)", "above_valence_band_eV": {"HSE06": 3.88, "PBE0": 4.27, "r2SCAN": 3.17, "r2SCAN_in_the_large_cell": 3.17}, "below_conduction_band_in_HSE06_eV": 2.72}], "levels_of_metastable_charges_between": [{"transition": "(+1/0)", "above_valence_band_eV": {"HSE06": 4.51, "r2SCAN": 3.77}, "below_conduction_band_in_HSE06_eV": 2.1}, {"transition": "(0/-1)", "above_valence_band_eV": {"HSE06": 3.26, "r2SCAN": 2.57}, "below_conduction_band_in_HSE06_eV": 3.35}], "states": [{"method": "HSE06", "charge": 1, "stable_for_fermi_levels_eV": [0.0, 3.88], "net_spin_μB": 0, "structure": "One F lies on a 2-fold site of O, with 2 Si at 1.79 Å.", "energy_eV": {"HSE06": -242.018}, "of_which_Kumagai_Oba_correction_eV": 0.268, "nearest_atoms": ["F 0.00 0.00 0.00", "Si 1.74 0.32 -0.22", "Si -1.75 0.32 -0.22"]}, {"method": "HSE06", "charge": 0, "stable_for_fermi_levels_eV": null, "net_spin_μB": 1, "structure": "One Si lies between the sites, with 3 N at 1.72 to 1.74 Å. One F lies on a 2-fold site of O, with 1 Si at 1.59 Å. A 4-fold site of Si is empty, 1.15 Å from the Si and 1.78 Å from the F. Those two atoms are 2.93 Å apart. Its largest moments, in μB, are 0.60 on Si.", "energy_eV": {"HSE06": -237.509}, "of_which_Kumagai_Oba_correction_eV": 0}, {"method": "HSE06", "charge": -1, "stable_for_fermi_levels_eV": [3.88, 6.61], "net_spin_μB": 0, "structure": "One F lies between the sites, with 1 Si at 1.75 Å. A 2-fold site of O is empty, 1.57 Å from the F. Of the host's other atoms, these have drawn together: Si–Si from 3.14 to 2.47 Å.", "energy_eV": {"HSE06": -234.254}, "of_which_Kumagai_Oba_correction_eV": 0.253, "nearest_atoms": ["F -0.16 0.66 -0.39", "Si -1.00 -0.80 0.08", "Si 1.46 -1.05 0.16"], "next_state_found": {"method": "HSE06", "higher_by_eV": {"HSE06": 0.11}, "net_spin_μB": 0, "structure": "One F lies between the sites, with 2 Si at 2.00 to 2.01 Å. A 2-fold site of O is empty, 1.46 Å from the F. Of the host's other atoms, these have drawn together: Si–Si from 3.14 to 2.42 Å."}}], "search": {"charges_tried": [-3, -2, -1, 0, 1], "r2SCAN_relaxations_in_the_small_cell": 329, "r2SCAN_relaxations_in_the_main_cell": 34, "HSE06_relaxations": 15}, "host_crystal": {"lattice": "relaxed in r²SCAN", "primitive_cell_Å": ["0.0000 0.0000 4.8561", "4.4422 2.7507 0.0000", "-4.4422 2.7507 0.0000"], "atoms_Å": ["Si -2.8714 3.5795 4.8557", "Si 2.8714 1.9219 2.4276", "Si 2.8714 3.5795 4.8557", "Si -2.8714 1.9219 2.4276", "O 0.0000 1.1598 0.2482", "O 0.0000 4.3416 2.6763", "N -2.5025 3.4336 3.1812", "N 2.5025 2.0679 0.7531", "N 2.5025 3.4336 3.1812", "N -2.5025 2.0679 0.7531"], "static_permittivity_in_r2SCAN_xx_yy_zz": [5.3, 6.1, 6.4], "supercells": {"small": {"atoms": 80, "nearest_image_Å": 10.4}, "main": {"atoms": 160, "nearest_image_Å": 13.5, "matrix": [[-2, 2, 1], [-2, -2, -1], [0, -2, 1]], "k_point": [0.23, 0.27, -0.25]}, "large": {"atoms": 320, "nearest_image_Å": 17.2}}}, "notes_on_the_results": {"notes_with_values_in_HSE06_unless_they_name_another_method": ["As the cell gives it, F_O would also take the charge -2 within 0.3 eV of the conduction band. That isn't counted, as those electrons may be the host's own, and so may those of any level as near to that band."]}, "run_times": ["search of many r²SCAN relaxations, four at a time, in the small cell, 5 runs (80 atoms): 702 to 1,261 s each on 16 vCPUs (AMD EPYC).", "r²SCAN relaxation, in the main cell, 35 runs: 28 to 226 s each on 8 vCPUs (AMD EPYC).", "HSE06 band edges, in the primitive cell (10 atoms): 25 s on 32 vCPUs (AMD EPYC).", "r²SCAN band edges, in the primitive cell, 2 runs (10 atoms): 5 to 22 s each on 32 vCPUs (AMD EPYC).", "HSE06 relaxation, in the main cell, 16 runs: 5 to 14 s each on one H100.", "r²SCAN relaxation, in the large cell, 5 runs: 4 to 9 s each on one H100.", "PBE0 relaxation, in the main cell, 5 runs: 5 to 9 s each on one H100.", "PBE0 band edges, in the primitive cell (10 atoms): 18 s on 32 vCPUs (AMD EPYC)."]}